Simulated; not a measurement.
{"formula": "TlGeSbSe3", "space_group": "P2_1/m", "property": "Mössbauer parameters", "of": {"nucleus": "121Sb"}, "method": {"name": "r²SCAN+rVV10", "program": "dft", "known_error": "In our tests its isomer shifts missed 16 measured ones by 0.5 mm/s on average, and its quadrupole couplings missed 83 measured ones of various elements, three of them Sb's, by 10% in the median."}, "notes": ["The parameters are for atoms at rest. Velocities are for the γ ray of 37.13 keV. The coupling is eQVzz, for the ground level's tabulated quadrupole moment Q of −543 mb (Stone, IAEA, INDC(NDS)-0833, 2021).", "The isomer shift is against InSb, from the density at the nucleus by a straight line that is fitted to the measured shifts of 16 sites. In our tests that line put InSb itself at +0.47 mm/s, and not at zero. How well it ranks similar crystals hasn't been tested.", "Spin–orbit coupling is left out, which can move the gradients at and beside Tl and Sb. In our tests it moved some heavy elements' by next to nothing, and Bi's in Bi₂Se₃ by over half.", "The remaining notes are on the crystal's structure and ground state.", "Without spin–orbit coupling, a narrow gap in r²SCAN+rVV10 of a compound of Sb, Te, Hg or Tl can be too wide as well as too narrow.", "With spin–orbit coupling a gap in r²SCAN+rVV10 is usually too narrow, so it needn't be nearer the real one than the gap without."], "values": {"sites": {"Sb": {"isomer_shift_mm_per_s": -7.85, "quadrupole_coupling_mm_per_s": 1.34, "Vzz_1e21_V_per_m2": -3.06, "asymmetry": 0.77, "Vzz_axis": "towards a neighbouring Se"}}}, "structure": {"cell": {"a": 9.185, "b": 3.951, "c": 9.318, "beta": 103.11}, "sites": [["Tl", "2e", 0.1969, 0.25, 0.1665], ["Ge", "2e", 0.5373, 0.25, 0.1175], ["Sb", "2e", 0.1595, 0.25, 0.6385], ["Se", "2e", 0.4805, 0.25, 0.7042], ["Se", "2e", 0.816, 0.25, 0.1317], ["Se", "2e", 0.8468, 0.25, 0.5803]], "relaxed_in": "r²SCAN+rVV10", "starting_structure": "a calculated one from the Alexandria database"}, "ground_state": {"method": "r²SCAN+rVV10", "program": "dft", "energy_above_hull_meV_per_atom": 45, "magnetic_order": "none"}, "notes_on_the_results": {"notes": ["By Löwdin's projections, Sb's valence shell holds 1.94 s and 2.41 p electrons, of which the p orbital along the axis of Vzz holds 0.81 electrons, and the two across it 0.80 each on average. These counts move charge from anions to cations, so they compare only between sites with like neighbours, and to about 0.03 electron. In our tests an imbalance of under 0.2 electron followed the gradient poorly. In a few test crystals an s electron was worth about −19 mm/s of shift, and a p electron +1."]}, "run_times": {"this_property": ["r²SCAN+rVV10 single point with electric field gradients (12 atoms, 120 k-points): 11 s on 16 vCPUs (Intel Xeon).", "r²SCAN+rVV10 single point (12 atoms, 120 k-points): 16 s on 16 vCPUs (Intel Xeon).", "Together these used 7.2 vCPU-minutes."]}}